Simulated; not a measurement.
{"material": "La(111) on TaB(101) (CrB structure)", "family": "metal films on borides", "design": {"metal": "La(111)", "substrate": "TaB(101)"}, "interface": "La(111) on TaB(101) (CrB structure)", "metal_structure": "fcc", "model": "A clean film on a clean face, at 0 K. It is strained to a common cell with at least six of its atoms to a layer, and never to a smaller one or a multiple of that, even where the two lattices match, so it usually meets the face at many different sites. The work of adhesion is the work to part them, or twice the metal's surface energy if that is less. The contact angle follows from it by the Young–Dupré equation.", "method": "r²SCAN+rVV10 with PAW at 450 eV, in the DFT code. The learned potential PET-MAD searched for the face's reconstruction and the film's placing, and DFT relaxed the lowest that it found, with the ceramic's lower half held and the film's outer layers rigid. There is no dipole correction. Each material's crystal and surface energy, and an insulator's band edges, were calculated once beforehand, and aren't among this design's timed runs.", "check_against_measurements": {"summary": "The work of adhesion was compared with published wetting, mostly read at second hand (Samsonov 1973, Passerone 2006 and 2007, and others). Nearly all is of liquid drops, whose works were divided by 0.78, the median ratio of the liquids' measured tensions to the calculated surface energies. On 18 pairs, changes were 1.21 J/m² off, against 1.36 for predicting none. All 18 were calculated to wet fully, though 13 were measured at over 90°, perhaps on oxidised faces. Each value is then twice the metal's surface energy, whatever the substrate. With one disputed pair, Cu on TiB₂, the method is no better than predicting no change. The height is unchecked. Those pairs are all on TiB₂, ZrB₂ and HfB₂, so the other borides are unchecked, as are films of Sb, Bi and compounds.", "properties": {"work of adhesion": {"bar": "missed, with an error in a change of 1.21 J/m² where at most 0.45 was allowed, and 55% of signs right where 80% were needed", "least_change_taken_as_resolved": "1.3 J/m²"}}}, "work_of_adhesion_J_per_m2": 1.7, "work_to_part_J_per_m2": 3.06, "work_to_part_before_sides_relax_J_per_m2": 3.4, "work_to_part_by_PET_MAD_J_per_m2": 2.9, "given_back_as_sides_relax_J_per_m2": {"film": 0.28, "ceramic": 0.06}, "contact_angle_degrees": 0, "metal_surface_energy_J_per_m2": 0.85, "ceramic_surface_energy_mean_of_both_faces_J_per_m2": 3.74, "first_layer_above_highest_ceramic_atom_angstrom": 2.21, "first_layer_to_nearest_ceramic_atom": {"La–Ta": {"least_angstrom": 2.99, "mean_angstrom": 3.19, "film_atoms": 10, "film_atoms_near_the_least": 9, "near_means_within_angstrom": 0.35}, "La–B": {"least_angstrom": 2.56, "mean_angstrom": 2.83, "film_atoms": 10, "film_atoms_near_the_least": 7, "near_means_within_angstrom": 0.35}}, "in_the_top_angstrom_of_a_cell_of_the_bare_face": "4 B and 2 Ta", "area_angstrom2": 118.1, "film_principal_strains": [0.0292, -0.0315], "angle_as_laid_between_film_shortest_in_plane_bond_and_face_shortest_repeat_degrees": 13.4, "k_mesh": [3, 2, 1], "crystals": ["TaB is indexed in Cmcm, with a = 3.272 Å, b = 8.666 Å, c = 3.150 Å, as DFT relaxed it. It started from the Crystallography Open Database's entry 2310099, which PET-MAD relaxed first."], "structure_relaxed_by_PET_MAD": {"cell_angstrom": [[4.542, 8.666, 0.0], [-9.084, 8.666, 0.0], [0.0, 0.0, 30.178]], "elements": ["Ta", "Ta", "Ta", "Ta", "Ta", "Ta", "B", "B", "B", "B", "B", "B", "Ta", "Ta", "Ta", "Ta", "Ta", "Ta", "B", "B", "B", "B", "B", "B", "Ta", "Ta", "Ta", "B", "B", "B", "Ta", "Ta", "Ta", "B", "B", "B", "Ta", "Ta", "Ta", "Ta", "Ta", "Ta", "B", "B", "B", "B", "B", "B", "Ta", "Ta", "Ta", "Ta", "Ta", "Ta", "B", "B", "B", "B", "B", "B", "Ta", "Ta", "Ta", "Ta", "Ta", "Ta", "B", "B", "B", "B", "B", "B", "Ta", "Ta", "Ta", "Ta", "Ta", "Ta", "B", "B", "B", "B", "B", "B", "Ta", "Ta", "Ta", "Ta", "Ta", "Ta", "B", "B", "B", "B", "B", "B", "La", "La", "La", "La", "La", "La", "La", "La", "La", "La", "La", "La", "La", "La", "La", "La", "La", "La", "La", "La", "La", "La", "La", "La", "La", "La", "La", "La", "La", "La", "La", "La", "La", "La", "La", "La", "La", "La", "La", "La"], "positions_angstrom": [[-3.892, 14.273, 5.518], [0.65, 5.607, 5.518], [-3.892, 5.607, 5.518], [-6.163, 7.39, 5.521], [2.921, 7.39, 5.521], [-1.621, 7.39, 5.521], [-8.414, 8.063, 5.5], [0.67, 8.063, 5.5], [-3.872, 8.063, 5.5], [-1.601, 13.6, 5.5], [-6.143, 13.6, 5.5], [-1.601, 4.934, 5.5], [-2.706, 9.889, 6.586], [-7.248, 9.889, 6.586], [1.836, 9.889, 6.586], [-0.435, 11.776, 6.587], [-4.977, 11.776, 6.587], [-0.435, 3.11, 6.587], [-2.694, 12.409, 6.371], [1.848, 3.743, 6.371], [-2.694, 3.743, 6.371], [-0.422, 9.255, 6.371], [-4.965, 9.255, 6.371], [-0.422, 0.589, 6.371], [-3.816, 16.059, 7.738], [0.726, 7.393, 7.738], [-3.816, 7.393, 7.738], [-3.822, 13.532, 7.72], [0.72, 4.866, 7.72], [-3.822, 4.866, 7.72], [-1.546, 14.272, 7.738], [-6.088, 14.272, 7.738], [-1.546, 5.606, 7.738], [-6.093, 8.133, 7.721], [2.991, 8.133, 7.721], [-1.551, 8.133, 7.721], [-0.374, 9.928, 8.835], [-4.916, 9.928, 8.835], [-0.374, 1.262, 8.835], [-2.645, 11.738, 8.835], [-7.187, 11.738, 8.835], [-2.645, 3.072, 8.835], [-0.374, 12.478, 8.835], [-4.916, 12.478, 8.835], [-0.374, 3.812, 8.835], [-2.645, 9.188, 8.835], [-7.187, 9.188, 8.835], [1.897, 9.188, 8.835], [-3.753, 14.264, 10.011], [0.786, 5.594, 10.005], [-3.76, 5.593, 10.012], [-6.023, 7.413, 10.022], [3.059, 7.41, 10.01], [-1.488, 7.41, 10.02], [-8.296, 8.133, 10.03], [0.782, 8.138, 10.002], [-3.754, 8.138, 10.021], [-1.483, 13.53, 10.015], [-6.028, 13.529, 10.007], [-1.483, 4.863, 10.017], [-2.572, 9.928, 11.111], [-7.113, 9.936, 11.103], [1.968, 9.921, 11.092], [-0.303, 11.713, 11.053], [-4.839, 11.741, 11.1], [-0.299, 3.056, 11.073], [-2.57, 12.477, 11.109], [1.97, 3.805, 11.101], [-2.574, 3.802, 11.09], [-0.308, 9.197, 11.115], [-4.839, 9.192, 11.123], [-0.299, 0.526, 11.12], [-1.411, 14.254, 12.278], [-5.949, 14.24, 12.243], [-1.435, 5.564, 12.279], [-3.681, 16.116, 12.317], [0.833, 7.423, 12.237], [-3.682, 7.401, 12.289], [-5.93, 8.158, 12.346], [3.119, 8.13, 12.346], [-1.421, 8.128, 12.376], [-3.673, 13.555, 12.336], [0.852, 4.89, 12.371], [-3.693, 4.841, 12.328], [-0.235, 9.953, 13.346], [-4.795, 10.012, 13.336], [-0.268, 1.295, 13.359], [-2.51, 11.748, 13.331], [-7.067, 11.759, 13.347], [-2.499, 3.052, 13.304], [-0.227, 12.333, 13.193], [-4.755, 12.442, 13.321], [-0.216, 3.728, 13.238], [-2.499, 9.274, 13.37], [-7.019, 9.286, 13.331], [2.044, 9.266, 13.32], [-2.3, 10.353, 16.105], [-3.42, 14.331, 15.08], [-6.416, 15.742, 15.001], [-0.732, 16.433, 15.183], [-3.258, 18.098, 16.029], [1.859, 10.003, 16.094], [-0.785, 20.706, 16.082], [-4.782, 21.374, 15.847], [0.445, 13.571, 15.313], [3.276, 16.076, 15.137], [-0.437, 9.999, 18.698], [-1.622, 13.512, 18.429], [-4.957, 14.638, 18.58], [1.641, 15.902, 18.395], [-2.011, 16.634, 18.838], [-5.798, 17.823, 18.863], [0.431, 19.35, 18.897], [-3.207, 20.398, 19.071], [2.204, 12.833, 18.794], [-3.84, 23.975, 18.44], [2.188, 7.457, 21.658], [1.279, 10.923, 21.658], [-2.354, 11.79, 21.658], [4.005, 13.523, 21.658], [0.371, 14.39, 21.658], [-3.263, 15.256, 21.658], [3.096, 16.99, 21.658], [-0.538, 17.856, 21.658], [-4.171, 18.723, 21.658], [-1.446, 21.323, 21.658], [-0.84, 10.346, 24.678], [-1.749, 13.812, 24.678], [-5.382, 14.679, 24.678], [0.976, 16.412, 24.678], [-2.657, 17.279, 24.678], [2.793, 9.479, 24.678], [0.068, 19.878, 24.678], [-3.566, 20.745, 24.678], [1.885, 12.945, 24.678], [4.61, 15.545, 24.678]]}, "structure_relaxed_by_DFT": {"cell_angstrom": [[4.542, 8.666, 0.0], [-9.084, 8.666, 0.0], [0.0, 0.0, 30.178]], "elements": ["Ta", "Ta", "Ta", "Ta", "Ta", "Ta", "B", "B", "B", "B", "B", "B", "Ta", "Ta", "Ta", "Ta", "Ta", "Ta", "B", "B", "B", "B", "B", "B", "Ta", "Ta", "Ta", "B", "B", "B", "Ta", "Ta", "Ta", "B", "B", "B", "Ta", "Ta", "Ta", "Ta", "Ta", "Ta", "B", "B", "B", "B", "B", "B", "Ta", "Ta", "Ta", "Ta", "Ta", "Ta", "B", "B", "B", "B", "B", "B", "Ta", "Ta", "Ta", "Ta", "Ta", "Ta", "B", "B", "B", "B", "B", "B", "Ta", "Ta", "Ta", "Ta", "Ta", "Ta", "B", "B", "B", "B", "B", "B", "Ta", "Ta", "Ta", "Ta", "Ta", "Ta", "B", "B", "B", "B", "B", "B", "La", "La", "La", "La", "La", "La", "La", "La", "La", "La", "La", "La", "La", "La", "La", "La", "La", "La", "La", "La", "La", "La", "La", "La", "La", "La", "La", "La", "La", "La", "La", "La", "La", "La", "La", "La", "La", "La", "La", "La"], "positions_angstrom": [[-3.892, 14.273, 5.518], [0.65, 5.607, 5.518], [-3.892, 5.607, 5.518], [-6.163, 7.39, 5.521], [2.921, 7.39, 5.521], [-1.621, 7.39, 5.521], [-8.414, 8.063, 5.5], [0.67, 8.063, 5.5], [-3.872, 8.063, 5.5], [-1.601, 13.6, 5.5], [-6.143, 13.6, 5.5], [-1.601, 4.934, 5.5], [-2.706, 9.889, 6.586], [-7.248, 9.889, 6.586], [1.836, 9.889, 6.586], [-0.435, 11.776, 6.587], [-4.977, 11.776, 6.587], [-0.435, 3.11, 6.587], [-2.694, 12.409, 6.371], [1.848, 3.743, 6.371], [-2.694, 3.743, 6.371], [-0.422, 9.255, 6.371], [-4.965, 9.255, 6.371], [-0.422, 0.589, 6.371], [-3.816, 16.059, 7.738], [0.726, 7.393, 7.738], [-3.816, 7.393, 7.738], [-3.822, 13.532, 7.72], [0.72, 4.866, 7.72], [-3.822, 4.866, 7.72], [-1.546, 14.272, 7.738], [-6.088, 14.272, 7.738], [-1.546, 5.606, 7.738], [-6.093, 8.133, 7.721], [2.991, 8.133, 7.721], [-1.551, 8.133, 7.721], [-0.374, 9.928, 8.835], [-4.916, 9.928, 8.835], [-0.374, 1.262, 8.835], [-2.645, 11.738, 8.835], [-7.187, 11.738, 8.835], [-2.645, 3.072, 8.835], [-0.374, 12.478, 8.835], [-4.916, 12.478, 8.835], [-0.374, 3.812, 8.835], [-2.645, 9.188, 8.835], [-7.187, 9.188, 8.835], [1.897, 9.188, 8.835], [-3.749, 14.261, 10.009], [0.79, 5.585, 10.014], [-3.752, 5.587, 10.019], [-6.023, 7.411, 10.021], [3.062, 7.408, 10.006], [-1.485, 7.402, 10.012], [-8.295, 8.135, 10.03], [0.783, 8.144, 10.003], [-3.757, 8.143, 10.018], [-1.478, 13.524, 10.015], [-6.027, 13.52, 10.002], [-1.48, 4.858, 10.027], [-2.562, 9.927, 11.1], [-7.107, 9.936, 11.101], [1.978, 9.927, 11.088], [-0.293, 11.715, 11.062], [-4.833, 11.728, 11.087], [-0.288, 3.053, 11.076], [-2.564, 12.48, 11.102], [1.987, 3.786, 11.083], [-2.564, 3.795, 11.101], [-0.298, 9.196, 11.103], [-4.833, 9.193, 11.114], [-0.29, 0.528, 11.106], [-1.415, 14.246, 12.275], [-5.954, 14.226, 12.218], [-1.424, 5.561, 12.273], [-3.696, 16.104, 12.301], [0.833, 7.432, 12.232], [-3.686, 7.414, 12.28], [-5.95, 8.128, 12.395], [3.113, 8.118, 12.36], [-1.423, 8.123, 12.375], [-3.679, 13.549, 12.344], [0.863, 4.927, 12.471], [-3.704, 4.864, 12.39], [-0.227, 9.936, 13.343], [-4.77, 9.994, 13.314], [-0.258, 1.285, 13.332], [-2.512, 11.727, 13.309], [-7.052, 11.746, 13.34], [-2.486, 3.047, 13.326], [-0.254, 12.336, 13.221], [-4.758, 12.448, 13.325], [-0.213, 3.717, 13.257], [-2.491, 9.253, 13.367], [-7.025, 9.282, 13.357], [2.058, 9.251, 13.322], [-2.142, 10.358, 16.098], [-3.297, 14.251, 15.048], [-6.572, 15.518, 14.947], [-0.716, 16.418, 15.224], [-3.525, 17.891, 16.05], [1.821, 9.962, 16.061], [-0.741, 20.414, 16.03], [-4.746, 21.242, 15.88], [0.453, 13.518, 15.382], [3.212, 15.974, 15.087], [0.094, 10.449, 18.928], [-0.95, 13.796, 18.744], [-4.52, 14.708, 18.632], [1.9, 16.353, 18.709], [-1.602, 17.322, 18.793], [-5.332, 18.273, 18.839], [0.912, 20.036, 18.991], [-2.6, 20.887, 18.877], [2.7, 13.068, 18.855], [-3.582, 24.238, 18.579], [1.58, 8.894, 21.81], [0.672, 12.36, 21.81], [-2.962, 13.227, 21.81], [3.397, 14.96, 21.81], [-0.237, 15.827, 21.81], [-3.87, 16.693, 21.81], [2.489, 18.427, 21.81], [-1.145, 19.293, 21.81], [-4.779, 20.16, 21.81], [-2.054, 22.76, 21.81], [-1.448, 11.783, 24.83], [-2.356, 15.249, 24.83], [-5.99, 16.116, 24.83], [0.369, 17.849, 24.83], [-3.265, 18.716, 24.83], [2.186, 10.916, 24.83], [-0.54, 21.315, 24.83], [-4.173, 22.182, 24.83], [1.277, 14.382, 24.83], [4.003, 16.982, 24.83]]}, "work_of_adhesion_is_capped": "The calculated work to part is larger than the metal's own work of cohesion, so the work of adhesion is the latter. The work to part is the interface's, and a margin of under about 0.1 J/m² doesn't settle which would break first.", "run_times": ["search of a film's placings with PET-MAD (136 atoms): 210 s on 16 vCPUs (AMD EPYC).", "r²SCAN+rVV10 relaxation of a slab, 5 runs (40 to 136 atoms): 70 to 1,964 s each on 16 vCPUs (Intel Xeon)."]}